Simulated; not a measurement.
{"subject": "A step of wet etching: the Ge–Ge bond of Ge(GeH₃)F₂–GeH₃, attacked in water by H₂O₂, as an oxidant, with 3 further water molecules", "context": "The cluster is a free molecule that stands for one site of germanium, with no lattice to hold it. The etchant is met in peroxide baths. Clusters and etchants are crossed systematically, so this needn't be a workable etch, and one step's rate isn't a film's etch rate.", "cluster_smiles": "[F][Ge:1]([F])([GeH3])[GeH3:2]", "etchant_smiles": "[OH:3][OH:4]", "numbered_atoms": "1 is the centre, 2 leaves it, and 3 or an atom like it attacks, and parts from 4. Protons on N, O, S and halogens are free to move, so the names are of the starting forms.", "total_charge": 0, "method": {"search": "A learned potential (OrbMol-v2), with a correction for the solvent that we fitted to DFT, searched at random for the complexes, intermediates and saddles, with protons passing directly or by way of the other molecules. It kept only paths on which the named etchant breaks the named bond, though a water may bind the centre too, and which leave the cluster's other bonds whole. So an attack by another of the molecules, on another bond or on a capping group may be faster. Most of that search ran on a quicker network that we taught to copy the potential, which then refined the lowest. All structures are closed shells, so no path by way of radicals, or of the solid's own electrons and holes, was searched.", "structures_and_vibrations": "B3LYP-D4 in PySCF, in a C-PCM continuum of water with SMD's radii (but at least 2 Å for metals), then converged the lowest candidates, followed each saddle downhill to both its ends by relaxations in short steps, and gave the vibrations, by differences of its forces. Its basis is def2-SVP on H to F, and def2-TZVP on heavier atoms without the main groups' f functions, with diffuse functions on N, chalcogens and halogens. Every structure, vibration and energy here is from DFT or beyond. ", "energies": "Final energies are single points by PySCF, in the def2-TZVPD basis with density fitting, in SMD's continuum of water at 25 °C, with SMD18's radii for Br and I and at least 2 Å for each metal. Elements past Kr have def2's scalar-relativistic core potentials, and there is no other relativity, no spin–orbit coupling and no counterpoise correction. The second continuum is C-PCM, with 1.2 times the van der Waals radii (1.32 Å for H, and at least 2.4 Å for metals) and no surface tensions. The values in a vacuum are on the same structures. There most ions with two or more negative charges don't bind their last electrons, which only the basis holds in. CCSD(T) is a composite estimate of its basis limit in a vacuum, with ωB97M-V's solvation energy added: Hartree–Fock in quadruple zeta, MP2's correlation extrapolated from triple and quadruple zeta (both by PySCF), and Psi4's DLPNO-CCSD(T) less its local MP2 in triple zeta, with its normal cut-offs, but for a tight one on pairs and looser ones on triples. The bases are jun-cc-pV(n+d)Z for H, B to F and Al to Cl, cc-pwCVnZ for the d block, and aug-cc-pwCVnZ less its highest diffuse shell for the heavier p block, with core potentials from Cu on. The d block's outer cores and the heavier p block's d shells are correlated, and other cores are frozen. On 14 small reactions of ours, the local approximation was 0.014 eV (0.6% of their mean size) from canonical CCSD(T) on average, and at most 0.04 eV (3%), and bound every complex a little too weakly.", "charges_and_bond_orders": "Charges, Wiberg's bond orders (both in intrinsic atomic orbitals) and frontier levels are ωB97M-V's in SMD. Atoms are numbered by their lines in that point's own structure, and angles are in degrees.", "free_energies": "A free energy adds to each method's energy the zero-point and thermal terms of a rigid rotor and harmonic oscillator, with Grimme's free-rotor entropy for soft modes, at 1 mol/L. Each state is the lowest arrangement that was found for it, with no symmetry number or entropy of conformers, so values are for one bond. Changes of conformer and of hydrogen bonds, the moves of protons away from an intermediate's centre or within the reactants' and products' complexes, and a metal's uptake of water are all taken to be fast.", "barriers_and_rates": "The barrier is the largest rise in free energy along the path, from the separate reactants, their complex, or any intermediate that is reached before that rise's top. B3LYP-D4, with estimated thermal terms, judges which minima off the path are so reached. But where such a minimum seemed deep enough to raise the barrier, and its way in lay within about 30 kJ/mol of that top, ωB97M-V at 25 °C settles it for all methods. Every method's barrier is along the path that is lowest by ωB97M-V, which needn't be its own lowest. Rates are Eyring's, with no tunnelling or recrossing. The continuum is that of pure water at 25 °C at every temperature, which is a rough stand-in for a hot or concentrated bath, and its own entropy is counted in the energy. Bringing molecules together costs a gas's entropy here, so a barrier from the separate reactants probably grows too fast with temperature, by roughly 15 kJ/mol in 100 K, and these rates give no reliable activation energy."}, "known_errors": "These calculations missed their check against measurements, in every method. On 31 measured rates of molecules in water, ωB97M-V's barriers are 13 kJ/mol (17%) off on average, which is over a hundredfold in rate. It orders 49 of 53 clearly different pairs of molecules' rates rightly, but its differences are about as far off as the measured ones are large. Against 19 etch rates of Si, Ge and their compounds, each taken as one site's barrier, it's 27 kJ/mol (30%) off, and orders only 16 of 21 clear pairs rightly, so it doesn't predict selectivities. Its 22 activation energies are 30 kJ/mol (51%) too low on average. No molecule tested an oxidation, fluoride's attack on Si, or any bond of Si or Ge but Si–O, and nothing tested HfO₂, ZrO₂, a low-k film or any III–V compound but AlN. For bonds of Ge, ωB97M-V rightly makes SiGe slower than Si in TMAH, but with a barrier 40 kJ/mol (46%) too high. That of Ge in H₂O₂ is 57 (83%) too high, which wrongly makes it slower than Si there, though it really etches far faster. In our oxidations by peroxides, ωB97M-V is on average 14 kJ/mol (about 12% of the barrier) above CCSD(T) at 100 highest saddles whose O–O is over 1.7 Å, by up to 49, but on average level with it at 292 shorter ones. So a barrier with a long O–O is probably too high, and its choice between two mechanisms with unlike O–O lengths is unreliable. The products' complex is the lowest oxidised form that was found, which may lie further steps beyond the last saddle. In our own tests, three new searches in place of the one, with an earlier and less thorough way of following them up, moved 102 barriers by 4 kJ/mol (6%) on average, 13 of them by over 10, and by at most 26. Converging and vibrating the structures again in a triple-zeta basis on every atom moved 21 smaller cases' barriers by 1.2 kJ/mol (1.4%) on average, and by at most 4. The forces leave out the grid's response. Adding it, on a finer grid, moved 34 structures' free energies by 0.3 kJ/mol on average (0.4% of a typical barrier), and by at most 3.", "separate_reactants": {"about": "The zero of every level is the cluster alone at 1 mol/L, and the etchant together with its waters at 1 mol/L, each in the continuum.", "cluster": {"centre": "Ge2", "centre's_charge": 1.03, "centre's_neighbours": [{"atoms": "Ge2–Ge5", "group": "GeH₃, which leaves", "length_ang": 2.455, "bond_order": 0.93, "charge": 0.29}, {"atoms": "Ge2–F1", "group": "F", "length_ang": 1.807, "bond_order": 0.6, "charge": -0.6, "hydrogen_bonds_accepted": 0, "angle_from_the_leaving_atom": 106}, {"atoms": "Ge2–F3", "group": "F", "length_ang": 1.807, "bond_order": 0.6, "charge": -0.6, "hydrogen_bonds_accepted": 0, "angle_from_the_leaving_atom": 107}, {"atoms": "Ge2–Ge4", "group": "GeH₃", "length_ang": 2.455, "bond_order": 0.93, "charge": 0.29, "angle_from_the_leaving_atom": 129}], "highest_filled_eV": -9.364, "lowest_empty_eV": 0.844}, "etchant_with_its_waters": {"molecules": "H₂O₂ + 3 H₂O", "highest_filled_eV": -10.452}}, "mechanism": "oxidation in several steps", "lowest_path_found": [{"point": "the reactants' complex", "molecules": "Ge₃H₆F₂ + H₂O₂ + 3 H₂O", "free_energy_at_25_C_kJ_per_mol": {"ωB97M-V": 23.8, "PBE0-D3(BJ)": 27.0, "r²SCAN-D4": 21.3, "LC-ωPBE-D3(BJ)": 29.0, "ωB97M-V in C-PCM": 18.6}, "energy_without_thermal_terms_by_ωB97M-V_kJ_per_mol": -31.8, "centre": "Ge2", "centre's_charge": 0.98, "centre's_neighbours": [{"atoms": "Ge2–Ge5", "group": "GeH₃, which leaves", "length_ang": 2.457, "bond_order": 0.93, "charge": 0.3}, {"atoms": "Ge2–F1", "group": "F", "length_ang": 1.829, "bond_order": 0.56, "charge": -0.62, "hydrogen_bonds_accepted": 0, "angle_from_the_leaving_atom": 102}, {"atoms": "Ge2–F3", "group": "F", "length_ang": 1.825, "bond_order": 0.57, "charge": -0.57, "hydrogen_bonds_accepted": 1, "angle_from_the_leaving_atom": 107}, {"atoms": "Ge2–Ge4", "group": "GeH₃", "length_ang": 2.454, "bond_order": 0.93, "charge": 0.3, "angle_from_the_leaving_atom": 135}]}, {"point": "saddle 1", "what": "Between the two ends of its descents, Ge2–O6 forms, H21 moves from O6 to O9 and H24 moves from O9 to O10.", "unstable_mode_per_cm": "462i", "that_mode_mostly_changes": ["O9–H24", "O10–H24"], "free_energy_at_25_C_kJ_per_mol": {"ωB97M-V": 58.5, "PBE0-D3(BJ)": 55.7, "r²SCAN-D4": 36.8, "LC-ωPBE-D3(BJ)": 57.5, "ωB97M-V in C-PCM": 59.9}, "energy_without_thermal_terms_by_ωB97M-V_kJ_per_mol": 4.4, "centre": "Ge2", "centre's_charge": 0.97, "centre's_neighbours": [{"atoms": "Ge2–Ge5", "group": "GeH₃, which leaves", "length_ang": 2.442, "bond_order": 0.93, "charge": 0.27}, {"atoms": "Ge2–F1", "group": "F", "length_ang": 1.975, "bond_order": 0.39, "charge": -0.64, "hydrogen_bonds_accepted": 1, "angle_from_the_leaving_atom": 95}, {"atoms": "Ge2–F3", "group": "F", "length_ang": 1.836, "bond_order": 0.55, "charge": -0.6, "hydrogen_bonds_accepted": 0, "angle_from_the_leaving_atom": 108}, {"atoms": "Ge2–Ge4", "group": "GeH₃", "length_ang": 2.457, "bond_order": 0.92, "charge": 0.25, "angle_from_the_leaving_atom": 129}, {"atoms": "Ge2–O6", "group": "O(O)", "length_ang": 2.012, "bond_order": 0.47, "charge": -0.51, "hydrogen_bonds_accepted": 1, "angle_from_the_leaving_atom": 99}], "other_changing_bonds": [{"atoms": "O6–H21", "length_ang": 1.566, "bond_order": 0.17}, {"atoms": "O9–H21", "length_ang": 1.022, "bond_order": 0.67}, {"atoms": "O9–H24", "length_ang": 1.256, "bond_order": 0.38}, {"atoms": "O10–H24", "length_ang": 1.167, "bond_order": 0.46}]}, {"point": "intermediate 1", "what": "an adduct", "molecules": "Ge₃H₇O₂F₂⁻ + H₃O⁺ + 2 H₂O", "free_energy_at_25_C_kJ_per_mol": {"ωB97M-V": 55.1, "PBE0-D3(BJ)": 50.1, "r²SCAN-D4": 38.2, "LC-ωPBE-D3(BJ)": 54.5, "ωB97M-V in C-PCM": 59.0}, "energy_without_thermal_terms_by_ωB97M-V_kJ_per_mol": -6.0, "centre": "Ge2", "centre's_charge": 0.95, "centre's_neighbours": [{"atoms": "Ge2–Ge5", "group": "GeH₃, which leaves", "length_ang": 2.445, "bond_order": 0.93, "charge": 0.28}, {"atoms": "Ge2–F1", "group": "F", "length_ang": 1.988, "bond_order": 0.38, "charge": -0.65, "hydrogen_bonds_accepted": 1, "angle_from_the_leaving_atom": 90}, {"atoms": "Ge2–F3", "group": "F", "length_ang": 1.954, "bond_order": 0.4, "charge": -0.63, "hydrogen_bonds_accepted": 1, "angle_from_the_leaving_atom": 94}, {"atoms": "Ge2–Ge4", "group": "GeH₃", "length_ang": 2.441, "bond_order": 0.94, "charge": 0.29, "angle_from_the_leaving_atom": 133}, {"atoms": "Ge2–O6", "group": "O(O)", "length_ang": 1.921, "bond_order": 0.6, "charge": -0.46, "hydrogen_bonds_accepted": 1, "angle_from_the_leaving_atom": 114}]}, {"point": "saddle 2", "what": "Between the two ends of its descents, Ge5–O6 forms, Ge2–Ge5 breaks and O6–O7 breaks.", "unstable_mode_per_cm": "498i", "that_mode_mostly_changes": ["O6–O7", "Ge5–O6"], "free_energy_at_25_C_kJ_per_mol": {"ωB97M-V": 118.7, "PBE0-D3(BJ)": 106.3, "r²SCAN-D4": 69.1, "LC-ωPBE-D3(BJ)": 140.5, "ωB97M-V in C-PCM": 121.9}, "energy_without_thermal_terms_by_ωB97M-V_kJ_per_mol": 60.1, "centre": "Ge2", "centre's_charge": 1.07, "centre's_neighbours": [{"atoms": "Ge2–Ge5", "group": "GeH₃, which leaves", "length_ang": 2.548, "bond_order": 0.71, "charge": 0.31}, {"atoms": "Ge2–F1", "group": "F", "length_ang": 1.834, "bond_order": 0.55, "charge": -0.58, "hydrogen_bonds_accepted": 1, "angle_from_the_leaving_atom": 114}, {"atoms": "Ge2–F3", "group": "F", "length_ang": 1.882, "bond_order": 0.47, "charge": -0.65, "hydrogen_bonds_accepted": 0, "angle_from_the_leaving_atom": 87}, {"atoms": "Ge2–Ge4", "group": "GeH₃", "length_ang": 2.442, "bond_order": 0.92, "charge": 0.27, "angle_from_the_leaving_atom": 137}, {"atoms": "Ge2–O6", "group": "O(O)", "length_ang": 1.954, "bond_order": 0.54, "charge": -0.51, "hydrogen_bonds_accepted": 1, "angle_from_the_leaving_atom": 69}], "other_changing_bonds": [{"atoms": "Ge5–O6", "length_ang": 2.595, "bond_order": 0.18}, {"atoms": "O6–O7", "length_ang": 1.677, "bond_order": 0.7}]}, {"point": "the products' complex", "molecules": "Ge₃H₈O₂F₂ + 3 H₂O", "free_energy_at_25_C_kJ_per_mol": {"ωB97M-V": -351.8, "PBE0-D3(BJ)": -332.6, "r²SCAN-D4": -351.5, "LC-ωPBE-D3(BJ)": -347.7, "ωB97M-V in C-PCM": -351.3}, "energy_without_thermal_terms_by_ωB97M-V_kJ_per_mol": -417.8, "centre": "Ge2", "centre's_charge": 1.39, "centre's_neighbours": [{"atoms": "Ge2–Ge5", "group": "GeH₃(O), which leaves", "length_ang": 3.224, "bond_order": 0, "charge": 0.81}, {"atoms": "Ge2–F1", "group": "F", "length_ang": 1.791, "bond_order": 0.6, "charge": -0.59, "hydrogen_bonds_accepted": 0}, {"atoms": "Ge2–F3", "group": "F", "length_ang": 1.86, "bond_order": 0.5, "charge": -0.63, "hydrogen_bonds_accepted": 0}, {"atoms": "Ge2–Ge4", "group": "GeH₃", "length_ang": 2.443, "bond_order": 0.9, "charge": 0.3}, {"atoms": "Ge2–O6", "group": "OH₂", "length_ang": 2.192, "bond_order": 0.31, "charge": -0.73, "hydrogen_bonds_accepted": 0}, {"atoms": "Ge2–O7", "group": "O(Ge)", "length_ang": 1.802, "bond_order": 0.74, "charge": -0.89, "hydrogen_bonds_accepted": 2}]}], "barrier": {"at_25_C_kJ_per_mol": {"ωB97M-V": 118.7, "PBE0-D3(BJ)": 106.3, "r²SCAN-D4": 69.1, "LC-ωPBE-D3(BJ)": 140.5, "ωB97M-V in C-PCM": 121.9}, "range_over_the_methods_kJ_per_mol": 71.4, "that_range_as_percent_of_ωB97M-V's_barrier": 60, "by_ωB97M-V_it_runs": "from the separate reactants to saddle 2", "its_parts_by_ωB97M-V_kJ_per_mol": {"energy_in_a_vacuum": 10.1, "the_continuum": 50.0, "zero_point_energy": 2.2, "thermal_enthalpy": -1.2, "minus_T_times_entropy": 57.7}, "the_same_rise_by_the_structures'_B3LYP-D4_kJ_per_mol": 104.5}, "rates": [{"celsius": 25, "barrier_by_ωB97M-V_kJ_per_mol": 118.7, "log10_of_the_rate_per_second_with_1_mol_per_L_of_etchant": {"ωB97M-V": -8.0, "PBE0-D3(BJ)": -5.8, "r²SCAN-D4": 0.7, "LC-ωPBE-D3(BJ)": -11.8, "ωB97M-V in C-PCM": -8.6}, "log10_of_the_dilute_rate_constant_from_the_separate_reactants_by_ωB97M-V_L_per_mol_s": -8.0}, {"celsius": 80, "barrier_by_ωB97M-V_kJ_per_mol": 129.7, "log10_of_the_rate_per_second_with_1_mol_per_L_of_etchant": {"ωB97M-V": -6.3, "PBE0-D3(BJ)": -4.5, "r²SCAN-D4": 1.0, "LC-ωPBE-D3(BJ)": -9.5, "ωB97M-V in C-PCM": -6.8}}], "net_reaction": {"about": "That bond's reaction with the neutral reagent, between separate molecules in the continuum with no explicit water, each at 1 mol/L but for water, which is pure. The path's own products may differ from these, as by taking up water. Against eight measured equilibria, ωB97M-V's net reactions are 28 kJ/mol (109%) too favourable for the four in which HF replaces a borate's OH, and 6 (47%) off on average for the rest.", "smiles": "OO + [F][Ge]([F])([GeH3])[GeH3] >> O + [F][Ge]([F])([GeH3])[O][GeH3]", "free_energy_at_25_C_kJ_per_mol": {"ωB97M-V": -375.6, "PBE0-D3(BJ)": -359.0, "r²SCAN-D4": -369.3, "LC-ωPBE-D3(BJ)": -375.0, "CCSD(T)": -383.1, "ωB97M-V in C-PCM": -371.4}, "energy_without_thermal_terms_by_ωB97M-V_kJ_per_mol": -391.1}, "other_saddles_or_held_points": {"about": "These are the structures' own B3LYP-D4 energies, with no thermal terms, above the reactants' complex. None is on the paths above.", "list": [{"between": ["the reactants' complex", "the products' complex"], "is_a_saddle": true, "energy_kJ_per_mol": 99.5, "changing_bonds_ang": ["Ge–Ge 2.62", "Ge–O 2.57", "O–O 1.75", "O–H 1.53", "O–H 1.03"]}]}, "starts_in_the_search": 7988, "series": ["Ge–GeH₃, with F or GeH₃ on the centre, in which what changes is the number of GeH₃ groups on the centre", "Ge(GeH₃)–GeH₃, with H or F on the centre, in which what changes is the number of F groups on the centre", "Ge(GeH₃)–GeH₃, with OH or F on the centre, in which what changes is the number of F groups on the centre", "MF₂ with two M′H₃ groups, one of which leaves, in which what changes is the elements M and M′", "Ge(GeH₃)F₂–GeH₃ with each etchant"], "structures_ang": {"the separate cluster": ["F -1.348 -1.627 0.920", "Ge -0.635 -0.184 0.097", "F -2.189 0.603 -0.383", "Ge 0.339 1.225 1.854", "Ge 0.407 -1.009 -1.967", "H 1.522 0.460 2.466", "H 0.814 2.527 1.192", "H -0.747 1.502 2.905", "H 0.814 0.211 -2.806", "H 1.641 -1.832 -1.566", "H -0.620 -1.877 -2.711"], "the reactants' complex": ["F 0.958 3.519 0.604", "Ge 0.284 1.996 -0.152", "F 0.874 0.927 1.205", "Ge 1.749 1.673 -2.094", "Ge -2.133 2.305 0.168", "O -0.661 -0.382 -1.097", "O 0.196 -1.436 -1.575", "O 1.822 -1.526 0.599", "O -0.055 -3.024 1.956", "O -2.075 -1.620 0.772", "H 2.466 3.011 -2.341", "H 0.889 1.286 -3.303", "H 2.763 0.571 -1.756", "H -2.904 1.525 -0.904", "H -2.477 1.795 1.576", "H -2.408 3.813 0.052", "H -1.238 -0.847 -0.419", "H 0.880 -1.505 -0.857", "H 2.785 -1.627 0.550", "H 1.656 -0.606 0.893", "H 0.024 -2.873 2.910", "H 0.710 -2.548 1.556", "H -1.396 -2.168 1.246", "H -2.710 -2.257 0.411"], "saddle 1": ["F -2.169 0.291 0.806", "Ge -0.897 0.095 -0.693", "F -0.136 1.606 0.022", "Ge -0.385 -2.168 0.114", "Ge -2.491 0.773 -2.415", "O 0.779 0.045 -1.805", "O 1.037 1.314 -2.463", "O -0.518 0.503 2.891", "O 2.674 -0.230 -0.066", "O 1.969 0.379 2.167", "H -1.713 -2.949 0.157", "H 0.213 -2.114 1.530", "H 0.597 -2.891 -0.827", "H -1.949 0.423 -3.813", "H -2.734 2.291 -2.320", "H -3.821 0.033 -2.180", "H 0.970 0.404 2.378", "H 1.011 1.943 -1.716", "H -1.182 0.429 2.161", "H -0.717 -0.230 3.493", "H 1.952 -0.133 -0.783", "H 2.937 -1.164 -0.065", "H 2.319 1.268 2.351", "H 2.253 0.081 1.076"], "intermediate 1": ["F -1.264 0.453 2.205", "Ge -1.351 0.122 0.246", "F -1.201 -0.546 -1.584", "Ge -3.758 -0.255 0.397", "Ge -0.004 2.118 -0.173", "O -0.326 -1.462 0.610", "O -0.110 -1.778 2.007", "O 1.989 -1.452 -0.447", "O 3.451 0.354 0.690", "O 1.164 -0.679 -2.737", "H -4.415 0.949 1.096", "H -4.371 -0.443 -1.002", "H -3.992 -1.522 1.241", "H -0.921 3.354 -0.113", "H 0.679 2.052 -1.550", "H 1.062 2.243 0.934", "H 3.841 0.039 1.522", "H -0.466 -0.964 2.449", "H 2.561 -0.742 0.009", "H 1.070 -1.468 0.022", "H 0.233 -0.576 -2.411", "H 2.894 1.110 0.945", "H 1.776 -1.128 -1.402", "H 1.457 0.220 -2.951"], "saddle 2": ["F 1.663 -2.067 0.273", "Ge 1.074 -0.491 1.003", "F 2.131 -0.847 2.519", "Ge -1.148 -0.852 1.950", "Ge 2.598 1.503 0.564", "O 0.720 0.290 -0.753", "O -0.349 -0.272 -1.917", "O -0.139 -2.828 -1.590", "O -2.620 0.676 -1.141", "O -0.947 2.562 -0.135", "H -1.766 0.516 2.280", "H -1.015 -1.699 3.226", "H -2.014 -1.582 0.910", "H 2.633 2.164 1.958", "H 2.272 2.565 -0.492", "H 3.949 0.831 0.256", "H -2.225 1.468 -0.698", "H -1.267 0.032 -1.573", "H 0.589 -2.795 -0.933", "H 0.233 -3.268 -2.370", "H -0.295 -1.289 -1.814", "H -3.033 0.160 -0.430", "H -0.261 1.903 -0.376", "H -0.783 3.319 -0.717"], "the products' complex": ["F -0.198 -1.565 2.421", "Ge 0.340 -0.179 1.424", "F -0.108 0.994 2.796", "Ge 2.670 0.515 1.190", "Ge -2.364 1.506 0.927", "O 0.663 -1.776 -0.043", "O -1.049 0.332 0.395", "O -0.138 1.139 -2.102", "O 1.832 -0.738 -2.217", "O -1.927 -1.950 -0.924", "H 3.122 1.020 2.566", "H 3.494 -0.688 0.720", "H 2.671 1.642 0.150", "H -3.031 0.935 2.184", "H -1.718 2.878 1.153", "H -3.302 1.495 -0.289", "H -0.211 -2.085 -0.386", "H -0.503 0.846 -1.234", "H -0.846 0.970 -2.742", "H 1.178 0.005 -2.277", "H 1.151 -1.440 -0.849", "H 2.678 -0.317 -2.003", "H -1.847 -1.081 -0.469", "H -2.558 -2.457 -0.391"]}, "run_times": ["search by a learned potential (OrbMol-v2) plus a model of solvation (24 atoms): 514 s on 32 vCPUs (AMD EPYC).", "convergence of saddles, with the descents to their ends, by B3LYP-D4 in C-PCM water, in PySCF, 3 runs (24 atoms): 455 to 1,135 s each on 8 vCPUs (AMD EPYC).", "relaxation of the lowest candidates by B3LYP-D4 in C-PCM water, in PySCF, 3 runs (24 atoms): 474 to 548 s each on 8 vCPUs (AMD EPYC).", "vibrations by B3LYP-D4 in C-PCM water, in PySCF, 7 runs (11 to 24 atoms): 109 to 1,100 s each on 16 vCPUs (AMD EPYC, Intel Xeon).", "def2-TZVPD single points in PySCF, in four functionals in SMD water, and in ωB97M-V also in C-PCM and a vacuum, 12 runs (3 to 24 atoms): 18 to 1,332 s each on 4 vCPUs (AMD EPYC, Intel Xeon).", "search by a learned potential (OrbMol-v2) plus a model of solvation, 3 runs (11 to 13 atoms): 63 to 121 s each on 16 vCPUs (AMD EPYC).", "relaxation of the lowest candidates by B3LYP-D4 in C-PCM water, in PySCF, 5 runs (3 to 13 atoms): 17 to 394 s each on 4 vCPUs (AMD EPYC).", "vibrations by B3LYP-D4 in C-PCM water, in PySCF, 3 runs (3 to 13 atoms): 7 to 184 s each on 4 vCPUs (AMD EPYC, Intel Xeon).", "search by a learned potential (OrbMol-v2) plus a model of solvation, 2 runs (3 to 4 atoms): 10 to 60 s each on 4 vCPUs (AMD EPYC)."]}